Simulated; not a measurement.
{"series": "A molecule breaks one of a surface atom's bonds (the etchant: F₂; the proton's relay: none; the surface: Si(110), with one F on each top Si atom; the site: 1; the atom's end groups: F₂; the atom's bonds to the solid: 2; the earlier steps: 1 × F₂; the kind of bond: one to the solid)", "what_changes": "the bond", "about": "These values are gathered from the members' own records, and the series may have further members that aren't given here. A pair of members is compared in the methods that have both. The methods disagree on it if two put it in opposite orders, each by more than any stated margin, and it's otherwise too close to tell if one is within that margin. Signs are counted likewise. A percentage is null where the mean size is within the margin. Agreement between methods doesn't show that they're right.", "quantities": [{"quantity": "the reaction energy, in eV", "methods_and_checks": [{"for": ["to *Si (a back bond)"], "about": "Plane-wave PAW DFT on slabs in VASP 6.6.1, with no zero-point terms. A learned potential proposed the structures, r²SCAN+rVV10 converged them, and any other method is a single point on those. Where 17 saddles from the same search were set against experiments, mostly for small molecules on silicon and metals, r²SCAN+rVV10's energy from the gas was off by 0.38 eV on average (70% of their mean size), and too low in 16. Against seven measured activation energies of eliminations from silanes, halodisilanes and germanes in the gas, r²SCAN+rVV10 with zero-point terms was off by 0.18 eV on average (8%), and missed our mark on the changes between like reactions (0.28 eV off, or about 100% of their mean size). On those molecules ωB97M-V (7%) and CCSD(T) (5%) met our marks. The highest step of one atom's removal didn't predict the measured activation energies of eight whole etches of Si and SiO₂, and missed our mark. Three of those, all by halogens or their atoms, had a stage for which no path to a stable product was found, and the other five were off by 0.8 eV on average (about 80%). These checks, and any counts of repeated searches, are from calculations in our DFT code, another code. The quickest 26 of 28 steps that were searched afresh in both codes had the same sort of outcome, though in one a search found only a part of the path. Their r²SCAN+rVV10 barriers and other energies differed by a mean 0.018 eV (under 2%), and by at most 0.05 eV but for two reaction energies (0.13 and 0.28 eV), whose searches probably found different products. The other 2 weren't compared. RPBE has no dispersion term, so can put a state that dispersion binds, as it does a large adsorbed molecule, far too high. The methods' agreement is therefore also counted without it."}, {"for": ["to *SiF (a chain bond)"], "about": "Plane-wave PAW DFT on slabs in VASP 6.6.1, with no zero-point terms. A learned potential proposed the structures, r²SCAN+rVV10 converged them, and any other method is a single point on those. Where 17 saddles from the same search were set against experiments, mostly for small molecules on silicon and metals, r²SCAN+rVV10's energy from the gas was off by 0.38 eV on average (70% of their mean size), and too low in 16. Against seven measured activation energies of eliminations from silanes, halodisilanes and germanes in the gas, r²SCAN+rVV10 with zero-point terms was off by 0.18 eV on average (8%), and missed our mark on the changes between like reactions (0.28 eV off, or about 100% of their mean size). On those molecules ωB97M-V (7%) and CCSD(T) (5%) met our marks. The highest step of one atom's removal didn't predict the measured activation energies of eight whole etches of Si and SiO₂, and missed our mark. Three of those, all by halogens or their atoms, had a stage for which no path to a stable product was found, and the other five were off by 0.8 eV on average (about 80%). These checks, and any counts of repeated searches, are from calculations in our DFT code, another code. The quickest 26 of 28 steps that were searched afresh in both codes had the same sort of outcome, though in one a search found only a part of the path. Their r²SCAN+rVV10 barriers and other energies differed by a mean 0.018 eV (under 2%), and by at most 0.05 eV but for two reaction energies (0.13 and 0.28 eV), whose searches probably found different products. The other 2 weren't compared. RPBE has no dispersion term, so can put a state that dispersion binds, as it does a large adsorbed molecule, far too high. The methods' agreement is therefore also counted without it. A value “on a cluster” is a hybrid's on the slab, corrected to the named method on a cluster that is cut from it, and so isn't independent of that hybrid's."}], "members": [{"member": "to *Si (a back bond)", "note": "Its own record lists a doubt. A search for the etchant's first reaction there has a record of its own. Earlier steps pressed their atoms into a tight place, and the value includes the relief of any strain there.", "r²SCAN+rVV10": -8.51, "HSE06-D3(BJ)": -8.25, "rev-vdW-DF2": -8.08, "RPBE": -7.98}, {"member": "to *SiF (a chain bond)", "note": "Its own record lists a doubt. A search for the etchant's first reaction there has a record of its own. Earlier steps pressed their atoms into a tight place, and the value includes the relief of any strain there. It's to the lowest product found. The path's own is -7.20 eV in r²SCAN+rVV10.", "r²SCAN+rVV10": -7.94, "HSE06-D3(BJ)": -7.61, "rev-vdW-DF2": -7.35, "RPBE": -6.42}], "agreement": {"margin": 0.03, "all methods but RPBE": {"on_each_member's_sign": {"agree": 2, "disagree": 0}, "on_each_pair's_order": {"agree": 1, "disagree": 0}}, "all methods": {"on_each_member's_sign": {"agree": 2, "disagree": 0}, "on_each_pair's_order": {"agree": 1, "disagree": 0}}, "HSE06-D3(BJ) against r²SCAN+rVV10": {"on_each_member's_sign": {"agree": 2, "disagree": 0}, "on_each_pair's_order": {"agree": 1, "disagree": 0}, "mean_difference": 0.295, "mean_absolute_difference_as_percent_of_the_mean_size": 3.6, "mean_absolute_difference_in_changes_between_members_as_percent_of_their_mean_size": 12.3}, "rev-vdW-DF2 against r²SCAN+rVV10": {"on_each_member's_sign": {"agree": 2, "disagree": 0}, "on_each_pair's_order": {"agree": 1, "disagree": 0}, "mean_difference": 0.51, "mean_absolute_difference_as_percent_of_the_mean_size": 6.2, "mean_absolute_difference_in_changes_between_members_as_percent_of_their_mean_size": 28.1}, "RPBE against r²SCAN+rVV10": {"on_each_member's_sign": {"agree": 2, "disagree": 0}, "on_each_pair's_order": {"agree": 1, "disagree": 0}, "mean_difference": 1.02, "mean_absolute_difference_as_percent_of_the_mean_size": 12.5, "mean_absolute_difference_in_changes_between_members_as_percent_of_their_mean_size": 173.7}}}]}